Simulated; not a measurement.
{"formula": "SrSn2F6", "space_group": "C2/c", "property": "relaxed structure and formation energy", "method": {"name": "r²SCAN", "program": "dft", "known_error": "On oxides and halides in our tests, it missed measured formation enthalpies by 0.07 eV per atom and volumes by 1% on average. Its competing phases and elements may have used any of our builds. Put on one zero, their energies agreed within 0.13 meV per atom in nine of ten, but about one magnetic run in fifty ended in another state."}, "notes": ["A learned potential took the relaxation's first steps, and DFT finished it. No distortion of lower symmetry was looked for, except any that an order of spins or orbitals brings, so the crystal may be unstable against one.", "The values with spin–orbit coupling rest on a further run, with no atom moved. All the others leave it out.", "The hull is built from a list of measured and predicted phases of these elements, in the same method. Most of those were relaxed by a learned potential and then loosely by DFT, which in a few left the potential's cell as it was.", "A label such as F1 counts that element's sites, in the structure's order.", "The formation energy is relative to fcc Sr (ferromagnetic in r²SCAN, unlike the real metal; the moments lower that metal by about 8 meV per Sr atom), grey Sn and F₂ molecules.", "The gap of a halide in r²SCAN is typically 25 to 35% too narrow, by our tests."], "caution": "Some of these results are doubtful; see the notes after them.", "values": {"formation_energy_eV_per_atom": -2.995, "energy_above_hull_meV_per_atom": 38, "cohesive_energy_eV_per_atom": 4.51, "band_gap_eV": 4.04, "gap_is_direct": false, "least_direct_gap_eV": 4.09, "density_g_per_cm3": 4.76, "volume_Å3_per_atom": 17.02, "magnetic_order": "none", "formation_energy_with_spin_orbit_eV_per_atom": -2.988, "band_gap_with_spin_orbit_eV": 4.02, "least_direct_gap_with_spin_orbit_eV": 4.07, "dimensions_of_bonding": 3, "is_polar": false, "nearest_neighbours_Å": {"Sn–F": 2.05, "Sr–F": 2.49}, "neighbours": {"Sr": "8 F (2 at 2.49, 2 at 2.52 and 4 at 2.57 Å)", "Sn": "4 F at 2.05 to 2.36 Å [SnF₄, all to one side, with angles of 67 to 131°]", "F1": "2 Sn at 2.15 and 2.36 Å and 1 Sr at 2.49 Å", "F2": "1 Sn at 2.05 Å and 1 Sr at 2.57 Å", "F3": "1 Sn at 2.17 Å and 2 Sr at 2.52 and 2.57 Å"}, "shortest_distances_of_other_pairs_Å": {"Sn–Sn": 3.77, "Sr–Sn": 3.79}, "lowest_mixture_of_other_formulas": [{"formula": "SnF2", "space_group": "Pbcn", "share_of_atoms": 0.667, "formation_energy_eV_per_atom": -2.406, "structure_is_from": "our own calculations"}, {"formula": "SrF2", "space_group": "Fm-3m", "share_of_atoms": 0.333, "formation_energy_eV_per_atom": -4.24, "structure_is_from": "the Materials Project"}], "energy_above_that_mixture_meV_per_atom": 23}, "structure": {"cell": {"a": 9.758, "b": 11.826, "c": 5.531, "beta": 106.26}, "sites": [["Sr", "4e", 0, 0.131, 0.25], ["Sn", "8f", 0.1793, 0.3903, 0.074], ["F", "8f", 0.1343, 0.1992, 0.9556], ["F", "8f", 0.142, 0.3145, 0.3831], ["F", "8f", 0.1463, 0.0321, 0.6404]], "relaxed_in": "r²SCAN", "before_relaxation": {"source": "a calculated one from the Alexandria database", "space_group": "C2/c", "cell": {"a": 9.982, "b": 11.933, "c": 5.653, "beta": 105.34}, "sites": [["Sr", "4e", 0, 0.1296, 0.25], ["Sn", "8f", 0.1816, 0.3895, 0.0845], ["F", "8f", 0.1338, 0.2003, 0.9603], ["F", "8f", 0.1378, 0.3131, 0.3888], ["F", "8f", 0.146, 0.0332, 0.6319]]}}, "notes_on_the_results": {"notes": ["In a separate calculation of its elastic constants at 0 K, a strain lowered the structure's energy, so it came out mechanically unstable. These values are for it undistorted.", "Through its 8 F, Sr shares edges with 2 Sr and 2 Sn, and corners with 6 Sn. Through its 4 F, Sn shares edges with 1 Sr and 1 Sn, and corners with 3 Sr.", "The crystal lies 38 meV per atom above another structure of this formula, one built by analogy in space group P-1. That structure has a formation energy of −3.033 eV per atom and 17.9 Å³ per atom, and is listed with 18 atoms in its primitive cell. On its own mesh of k-points, that structure's gap is 3.8 eV in r²SCAN.", "The SnF₂ in the mixture lies 4 meV per atom below a measured form, which is in space group C2/c (COD 1523455).", "No moments survive from a start with parallel spins.", "The band gap is indirect, from a point near k = (0.27, 0, 0.17) to a point near k = (0.36, 0, 0.36). At their nearest, the two edges' k-points lie 0.25 Å⁻¹ apart. The least direct gap lies at a point near k = (0.3, 0, 0.32). Here k is in the reciprocal axes of the conventional cell."]}, "run_times": {"relaxation_and_ground_state": ["The learned potential PET-MAD, first guess at the structure, which DFT may not use (18 atoms): 14 s on 4 vCPUs (AMD EPYC).", "r²SCAN single point, 2 runs (18 atoms): 9 s (24 k-points) and 17 s (36 k-points, spin-polarised) on 4 vCPUs (AMD EPYC).", "r²SCAN single point (18 atoms, 144 k-points): 13 s on 16 vCPUs (AMD EPYC).", "r²SCAN relaxation (18 atoms, 36 k-points, 6 steps): 10 s on 16 vCPUs (AMD EPYC).", "r²SCAN single point with band energies, 2 runs (18 atoms, 36 k-points): 8 s (bands at 50 k-points) and 12 s (bands at 93 k-points) on 16 vCPUs (AMD EPYC).", "r²SCAN single point with band energies (18 atoms, 36 k-points, bands at 25 k-points): 20 s on 4 vCPUs (AMD EPYC).", "r²SCAN+SOC single point with band energies (18 atoms, 24 k-points, bands at 14 k-points): 16 s on 16 vCPUs (AMD EPYC).", "Together these used 20 vCPU-minutes."]}}